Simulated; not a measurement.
{"formula": "LiCrGe2O6", "space_group": "P2_1/c", "property": "the elastic constants, and the bulk, shear and Young's moduli", "method": {"name": "small strains, starting from the crystal as relaxed in BEEF-vdW", "program": "VASP 6.6.1", "run_in": "BEEF-vdW", "as_run": ["VASP strained the relaxed crystal, in BEEF-vdW."], "in_general": "The cell is strained slightly along each independent direction, its atoms are relaxed, and the elastic constants are read from the stresses, in the ground state's own method and magnetic order. The moduli are Hill's means for a dense polycrystal at 0 K. They say how a perfect crystal gives at first, and nothing of when it yields or breaks. Our DFT code, VASP or ABINIT gives the forces and stresses, and our own scripts fit the constants to them. Outside our DFT code they also relax the atoms, and they correct VASP's stress for its cutoff."}, "notes": ["VASP strained the relaxed crystal, in BEEF-vdW."], "structure": {"cell": {"a": 9.692, "b": 8.844, "c": 5.42, "beta": 102.9}, "sites": [["Li", "4e", 0.2453, 0.0084, 0.4629], ["Cr", "4e", 0.2489, 0.6579, 0.4607], ["Ge", "4e", 0.0534, 0.1584, 0.8254], ["Ge", "4e", 0.4527, 0.156, 0.2258], ["O", "4e", 0.111, 0.186, 0.1601], ["O", "4e", 0.1348, 0.5041, 0.2436], ["O", "4e", 0.1371, 0.6666, 0.7422], ["O", "4e", 0.3579, 0.6659, 0.184], ["O", "4e", 0.3819, 0.206, 0.4931], ["O", "4e", 0.3848, 0.5259, 0.6713]], "relaxed_in": "BEEF-vdW", "starting_structure": "a measured one from the Crystallography Open Database"}, "values": {"bulk_modulus_in_GPa": 92, "shear_modulus_in_GPa": 55, "Young's_modulus_in_GPa": 137}, "notes_on_the_results": {"notes": ["Elastic constants in GPa (atoms relaxed under strains of about 1%, x along a and y in the plane of a and b): C₁₁ = 175, C₁₂ = 76.3, C₁₃ = 61.7, C₂₂ = 154, C₂₃ = 47.0, C₃₃ = 145, C₄₄ = 55.6, C₅₅ = 62.1, C₆₆ = 63.9, C₁₅ = 4.9, C₂₅ = −3.9, C₃₅ = −15.4, C₄₆ = 0.9.", "A polycrystal, by Hill's mean: bulk modulus 92.5 GPa, shear modulus 54.6 GPa, Young's modulus 137 GPa, Poisson's ratio 0.25."]}, "run_times": {"this_calculation": ["The learned potential PET-OMat, finite-difference Hessian to precondition DFT's relaxation, 9 runs (40 atoms): 15 to 24 s each on 4 vCPUs, summing to 3.0 min.", "VASP, BEEF-vdW relaxation in a fixed cell for the elastic constants, 9 runs (40 atoms, 54 k-points, spin-polarised): from 25 min (4 steps) to 1.9 h (11 steps) on 32 vCPUs, summing to 9.5 h.", "Together these used 305 vCPU-hours."]}}